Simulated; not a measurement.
{"formula": "HfPdAgAl", "space_group": "F-43m", "property": "Bader charges", "method": {"name": "r²SCAN, with Bader's analysis of the density", "program": "our DFT code", "known_error": "In our tests on over 100 crystals, our DFT code's and VASP's mean charges of an element differed by 0.01 e in the median, and by about 0.3 e at most, in perchlorates, where our DFT code's match a calculation with all the electrons."}, "notes": ["A Bader charge is not an oxidation state: in a salt it's usually smaller, and in an alloy it also counts how the atoms share the space.", "Our own script averages the atoms' charges, and gives any maximum of the density on a bond between two like atoms of a non-metal or metalloid to those atoms.", "Electrons between the atoms, as in an electride, count as an atom's unless the density has a maximum there.", "The values leave out spin–orbit coupling."], "values": {"mean_charges_e": {"Hf": 1.68, "Pd": -1.61, "Ag": -1.04, "Al": 0.97}, "mean_basin_volumes_Å3": {"Hf": 13.6, "Pd": 22.3, "Ag": 20.2, "Al": 11.4}}, "structure": {"cell": {"a": 6.466}, "sites": [["Hf", "4a", 0, 0, 0], ["Pd", "4c", 0.25, 0.25, 0.25], ["Ag", "4d", 0.75, 0.75, 0.75], ["Al", "4b", 0.5, 0.5, 0.5]], "relaxed_in": "r²SCAN", "starting_structure": "a calculated one from the Alexandria database"}, "ground_state": {"method": "r²SCAN", "program": "our DFT code", "energy_above_hull_meV_per_atom": 102, "magnetic_order": "none"}, "run_times": {"this_property": ["Our DFT code, r²SCAN single point with Bader charges (4 atoms, 15×15×15 k-mesh): 12 s on 4 vCPUs (AMD EPYC)."]}}